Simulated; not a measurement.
{"formula": "RbAgBiBr6", "space_group": "C2", "property": "band gap", "method": {"name": "HSE06, without phonons or spin–orbit coupling, but for the values that name the coupling", "program": "dft", "known_error": "We have no test on such magnets, and in our tests on 44 magnetic insulators of 3d metals HSE06 missed the measured gap by 0.7 eV on average."}, "notes": ["Whether the gap is direct is judged in the zone of the magnetic cell, which is twice as large as the crystal's primitive cell and folds its bands.", "That is with the moments along c, and is only an estimate, since a magnet's band edges may be other states in the two methods.", "The remaining notes are on the crystal's structure and ground state.", "r²SCAN+rVV10 can choose the wrong magnetic order, or give one to a crystal that really has none."], "structure": {"cell": {"a": 7.575, "b": 12.142, "c": 7.152, "beta": 94.93}, "sites": [["Rb", "2a", 0, 0, 0], ["Ag", "2b", 0, 0.3201, 0.5], ["Bi", "2b", 0, 0.6626, 0.5], ["Br", "4c", 0.113, 0.4717, 0.7387], ["Br", "4c", 0.1874, 0.7994, 0.755], ["Br", "4c", 0.184, 0.1715, 0.7003]], "relaxed_in": "r²SCAN+rVV10", "starting_structure": "a calculated one from the Alexandria database"}, "values": {"band_gap_eV": 1.16, "gap_type": "indirect", "least_direct_gap_eV": 1.29, "band_gap_with_spin_orbit_eV": 1.11, "sizes_of_the_largest_moments_within_atomic_spheres_μB": {"Ag": 0.33, "Br": 0.13}}, "ground_state": {"method": "r²SCAN+rVV10", "program": "dft", "energy_above_hull_meV_per_atom": 61, "band_gap_eV": 0.46, "band_gap_with_spin_orbit_eV": 0.41, "magnetic_order": "antiferromagnetic"}, "notes_on_the_results": {"notes": ["The gap with spin–orbit coupling is HSE06's, less the 0.05 eV that the coupling takes from the gap in r²SCAN+rVV10 on this structure.", "The coupling changes the ground state's gap by at most a third, and on average narrows its direct gaps by under a third of the least one, so the bands are taken not to be inverted by it."]}, "run_times": {"this_property": ["HSE06 single point with band energies (18 atoms, 12 k-points, bands at 5 k-points, spin-polarised): 76 s on 32 vCPUs (Intel Xeon)."]}}